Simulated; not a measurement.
{"formula": "LiCrV(PO4)2F2", "space_group": "P1", "property": "band gap", "method": {"name": "HSE06, without phonons or spin–orbit coupling", "program": "dft", "known_error": "In our tests on 44 magnetic insulators of 3d metals, HSE06 missed the measured gap, mostly an edge of absorption, by 0.7 eV on average, and was usually too wide."}, "notes": ["The least direct gap is taken within one spin.", "Excitations within a partly filled d shell can absorb light far below this gap.", "Coordinates of k are in the reciprocal axes of the conventional cell.", "The remaining notes are on the crystal's structure and ground state.", "r²SCAN+U can choose the wrong magnetic order, or give one to a crystal that really has none."], "values": {"band_gap_eV": 2.51, "gap_type": "indirect", "valence_top_at": "zone-boundary point k = (0, 0.5, 0)", "conduction_bottom_at": "zone-boundary point k = (0, 0.5, −0.5)", "least_direct_gap_eV": 2.55, "least_direct_gap_at": "zone-boundary point k = (0, 0.5, 0)", "sizes_of_the_largest_moments_within_atomic_spheres_μB": {"Cr": 2.42, "V": 0.79}}, "structure": {"cell": {"a": 5.075, "b": 5.255, "c": 7.207, "alpha": 109.87, "beta": 106.32, "gamma": 97.27}, "sites": [["Li", "1a", 0, 0, 0], ["Cr", "1a", 0.5714, 0.9316, 0.3222], ["V", "1a", 0.0648, 0.4271, 0.8131], ["P", "1a", 0.4994, 0.5536, 0.575], ["P", "1a", 0.63, 0.3127, 0.0639], ["O", "1a", 0.3073, 0.2223, 0.9442], ["O", "1a", 0.328, 0.5567, 0.7274], ["O", "1a", 0.419, 0.259, 0.41], ["O", "1a", 0.4214, 0.7675, 0.4876], ["O", "1a", 0.7226, 0.0983, 0.1525], ["O", "1a", 0.724, 0.6106, 0.2233], ["O", "1a", 0.7922, 0.2859, 0.905], ["O", "1a", 0.8138, 0.6456, 0.7213], ["F", "1a", 0.2119, 0.7552, 0.081], ["F", "1a", 0.9208, 0.109, 0.5567]], "relaxed_in": "r²SCAN+U (U = 1 eV on Cr and 1 eV on V)", "starting_structure": "a calculated one from the Materials Project"}, "ground_state": {"method": "r²SCAN+U", "program": "dft", "energy_above_hull_meV_per_atom": 5, "band_gap_eV": 1.13, "magnetic_order": "ferromagnetic"}, "notes_on_the_results": {"notes": ["Both edges belong to the majority spin."]}, "run_times": {"this_property": ["HSE06 single point with band energies (15 atoms, 48 k-points, bands at 6 k-points, spin-polarised): 59 s on 16 vCPUs (Intel Xeon)."]}}